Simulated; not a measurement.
{"formula": "CoNi3Zn", "space_group": "P2_1/m", "property": "electric field gradients and quadrupole couplings", "method": {"name": "r²SCAN", "program": "our DFT code", "known_error": "In our tests on 74 crystals, none a known magnet or with a U, 83 quadrupole couplings lay typically 10% from the measured ones, but small ones can be far off, and in four salts with nearly degenerate d orbitals Fe's Mössbauer splittings were mostly 1.6 to 3 times too large."}, "notes": ["The gradients are for atoms at rest. Vzz is the tensor's principal value of largest size. A coupling is the size of eQVzz/h, for the isotope's tabulated quadrupole moment Q (Stone, IAEA, INDC(NDS)-0833, 2021). A site's number counts its element's sites in the structure's order.", "The gradients are those of the magnetic state, whose order, uneven filling of the orbitals or slight distortion can give a site a gradient or an asymmetry that the structure's symmetry forbids. Where it makes a site's atoms differ, the largest is given. An NQR line leaves out the hyperfine field of that order, which would split it.", "The remaining notes are on the crystal's structure and ground state.", "r²SCAN puts the magnetic metals Cr, Fe and Co too low in energy beside many of their compounds, so one that has been made can seem unstable, most of all where that element is among its competing phases.", "r²SCAN can give a metal moments that are too large, or that the real one lacks, and can choose the wrong order."], "caution": "Some of these results are doubtful; see the notes after them.", "values": {"sites": {"Co": {"Vzz_1e21_V_per_m2": 0.75, "asymmetry": 0.84, "Vzz_axis": "at 26° to its shortest bond (to Ni)", "isotope": "59Co", "quadrupole_coupling_size_MHz": 7.63, "highest_NQR_line_MHz": 1.51}, "Ni1": {"Vzz_1e21_V_per_m2": 1.28, "asymmetry": 0.43, "isotope": "61Ni", "quadrupole_coupling_size_MHz": 5.02, "highest_NQR_line_MHz": 2.59}, "Ni2": {"Vzz_1e21_V_per_m2": 2.15, "asymmetry": 0.41, "isotope": "61Ni", "quadrupole_coupling_size_MHz": 8.42, "highest_NQR_line_MHz": 4.33}, "Ni3": {"Vzz_1e21_V_per_m2": 1.47, "asymmetry": 0.67, "isotope": "61Ni", "quadrupole_coupling_size_MHz": 5.74, "highest_NQR_line_MHz": 3.08}, "Zn": {"Vzz_1e21_V_per_m2": -0.15, "asymmetry": 0.63, "isotope": "67Zn", "quadrupole_coupling_size_MHz": 0.456, "highest_NQR_line_MHz": 0.128}}}, "structure": {"cell": {"a": 4.359, "b": 4.071, "c": 6.531, "beta": 108.35}, "sites": [["Co", "2e", 0.1325, 0.25, 0.089], ["Ni", "2e", 0.3366, 0.25, 0.4928], ["Ni", "2e", 0.5358, 0.25, 0.8975], ["Ni", "2e", 0.9286, 0.25, 0.7004], ["Zn", "2e", 0.7402, 0.25, 0.3005]], "relaxed_in": "r²SCAN", "starting_structure": "a calculated one from the Alexandria database"}, "ground_state": {"method": "r²SCAN", "program": "our DFT code", "energy_above_hull_meV_per_atom": 74, "magnetic_order": "ferromagnetic"}, "notes_on_the_results": {"notes": ["By Löwdin's projections, Co's d orbitals hold 7.75 electrons, and dxy + dx²−y² − (dxz + dyz)/2 − dz² is +0.02, with z along the axis of Vzz. These counts move charge from anions to cations, so they compare only between sites with like neighbours, and to about 0.03 electron. A positive imbalance makes Vzz more positive, but uneven p orbitals, which aren't counted, often outweigh it.", "The gradient at Ni1, Ni2 and Ni3 is less sure than the known error says. In our repeats of gradients over 0.3 × 10²¹ V/m² that passed our other checks, our DFT code's and VASP's sizes differed by over a quarter at 17 of 48 sites of Ni and 12 of 44 of Ir, against 4% of all others.", "At Ni1, Ni2, Ni3 and Zn, a coarser mesh of k-points may change the gradient by up to a quarter, or by 0.04 × 10²¹ V/m² where it is small.", "Where the asymmetry is near 1, Vzz's sign and axis say little."]}, "run_times": {"this_property": ["Our DFT code, r²SCAN single point with electric field gradients, 2 runs (10 atoms, spin-polarised): 3.1 min (1,694 k-points) and 6.2 min (3,520 k-points) on 16 vCPUs (AMD EPYC).", "Our DFT code, r²SCAN single point (10 atoms, 768 k-points, spin-polarised): 99 s on 16 vCPUs (AMD EPYC).", "Together these used 2.9 vCPU-hours."]}}